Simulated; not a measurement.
{"formula": "Sm3NiSi2", "space_group": "Pnma", "property": "plasma frequency and Fermi velocity", "method": {"name": "r²SCAN", "program": "Our DFT code and BoltzTraP2 26.3.1", "known_error": "In our tests on 28 metals, its plasma frequencies missed the measured ones by 13% in the median and were mostly too high, most of all in the magnets Fe and FeSn, at 1.7 and 2.6 times the measured."}, "notes": ["BoltzTraP2 interpolated the bands from 189 irreducible k-points. The sums over the Fermi surface are at 300 K, without spin–orbit coupling. The plasma frequency is Drude's, unscreened. All electrons are taken to have one mean free path λ, which isn't calculated. Correlations that make electrons heavier are left out.", "These are the figures of the magnetic order that is given, and can change much with that order.", "The remaining notes are on the crystal's structure and ground state.", "Sm is calculated as trivalent, with its 4f electrons held in the core, so their moment and levels are left out. Its PAW file is pslibrary's, regenerated with an added f projector that was set by agreement with VASP."], "caution": "The crystal's structure or ground state is in some doubt; see the notes after the results.", "structure": {"cell": {"a": 11.538, "b": 4.178, "c": 11.544}, "sites": [["Sm", "4c", 0.061, 0.25, 0.1256], ["Sm", "4c", 0.2131, 0.25, 0.8039], ["Sm", "4c", 0.3831, 0.25, 0.0576], ["Ni", "4c", 0.1289, 0.25, 0.3654], ["Si", "4c", 0.3008, 0.25, 0.4915], ["Si", "4c", 0.4711, 0.25, 0.814]], "relaxed_in": "r²SCAN", "starting_structure": "a calculated one from the Materials Project"}, "values": {"plasma_frequency_eV": 1.33, "rms_fermi_velocity_1e5_m_per_s": 2.0, "resistivity_times_mean_free_path_1e-16_ohm_m2": 61.1, "lowest_plasma_frequency_eV": 1.02, "highest_plasma_frequency_eV": 1.7, "resistivity_times_mean_free_path_along_best_axis_1e-16_ohm_m2": 39.3, "resistivity_times_mean_free_path_along_worst_axis_1e-16_ohm_m2": 102, "spin_polarisation_of_current_percent": 8}, "ground_state": {"method": "r²SCAN", "program": "our DFT code", "energy_above_hull_meV_per_atom": 0, "magnetic_order_without_4f_moments": "ferromagnetic", "kind_of_order_is_decided_in_this_method": false}, "notes_on_the_results": {"notes": ["The plasma frequency is 1.70 eV along b, 1.17 along a and 1.02 along c, with a root mean square of 1.33.", "The resistivity times λ is 39.3 × 10⁻¹⁶ Ω m² along b, 72.3 along a and 102 along c, with a harmonic mean of 61.1.", "The mean plasma frequency is 0.98 eV for the majority spin and 0.90 eV for the minority spin, which add in squares. In these sums the two spins have 0.28 and 0.11 states per eV and atom, with root-mean-square velocities of 1.72 and 2.61 × 10⁵ m/s. With one relaxation time, the current's spin polarisation is 8%, in favour of the majority spin.", "The remaining notes are on the crystal's structure and ground state.", "The magnetic order is undecided, since a rougher run with opposed spins, which are slight within the atomic spheres, ended near or below parallel spins and wasn't followed up. DFT often gives a metal weak moments, outside its 4f shells, that the real one lacks, so this one's may not be real. In the real crystal, ordered 4f spins can induce such weak moments, and set their order."]}, "run_times": {"this_property": ["Our DFT code, r²SCAN single point with band energies, 5 runs (24 atoms, 144 k-points, spin-polarised): from 71 s (bands at 32 k-points) to 2.7 min (bands at 320 k-points) on 16 vCPUs (AMD EPYC), summing to 9.8 min.", "BoltzTraP2, band interpolation and Boltzmann transport, 3 runs (24 atoms): from 6 s (32 bands, 32 irreducible k-points) to 7 s (32 bands, 189 irreducible k-points) on 4 vCPUs (AMD EPYC), summing to 19 s.", "Together these used 2.6 vCPU-hours."]}}